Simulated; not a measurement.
{"formula": "LaZn2As2", "space_group": "P-3m1", "property": "optical response and colour of a metal", "method": {"name": "r²SCAN", "program": "dft", "known_error": "In our tests on 21 metals, its reflectance near 633 nm missed the measured one by 4 percentage points in the median, but by 19 to 28 in copper, TiN and AuAl₂, and in an earlier test by 38 in VN."}, "notes": ["The spectrum is that of independent particles, without local fields or spin–orbit coupling. The free electrons' damping isn't calculated, but taken as 0.1 eV. The transitions between bands are smeared by 0.1 eV, and their lifetimes, which would smooth peaks and dips, are left out.", "A reflectance is a flat surface's at normal incidence, and the colour is that of its mirror reflection in daylight. They and ε are means over polarisations. The film is free-standing and has that mean ε, and the sunlight is AM1.5G. The sphere is far smaller than the wavelength, and a value for a range is a mean over photon energy.", "r²SCAN misplaces the f levels of La, so the transitions from or to them are unreliable.", "The lowest plasmon is taken as the first energy at which ε₁ rises through zero with an ε₂ under 2, or under 5 if that zero is sharp. The strongest peak of energy loss can lie far higher. Over 8 eV ε₁ often grazes zero, so the plasmon can be many eV wide, and another zero could have counted. Its energy hasn't been tested against measurement."], "structure": {"cell": {"a": 4.297, "c": 6.883}, "sites": [["La", "1a", 0, 0, 0], ["Zn", "2d", "1/3", "2/3", 0.3547], ["As", "2d", "1/3", "2/3", 0.7254]], "relaxed_in": "r²SCAN", "starting_structure": "a calculated one from the Alexandria database"}, "values": {"unscreened_plasma_energy_of_free_electrons_eV": 3.9, "least_unscreened_plasma_energy_over_polarisations_eV": 1.37, "polarisation_of_plasmon_and_onset": "across c", "lowest_plasmon_eV": 14.18, "interband_onset_eV": null, "reflectance_percent": {"450 nm": 44, "550 nm": 41, "633 nm": 39, "650 nm": 36}, "permittivity_at_633_nm": {"ε1": 13, "ε2": 9.7}, "interband_ε2": {"0.5 eV": 6.8, "0.75 eV": 6.4, "1 eV": 16, "1.25 eV": 9.1, "1.5 eV": 6.5, "2 eV": 11, "3 eV": 14, "5 eV": 11}, "colour_CIELAB": {"L*": 70, "a*": 0, "b*": -3, "C*": 3}, "sunlight_absorbed_by_an_opaque_piece_percent": 56, "daylight_through_a_10_nm_film_percent": 32, "width_of_hyperbolic_range_eV": 0.6, "absorption_of_a_small_sphere_in_water_um2_per_um3": {"400 to 700 nm": 11, "700 to 1350 nm": 9.3}, "mean_interband_ε2_from_800_to_2500_nm": 9.4}, "ground_state": {"method": "r²SCAN", "program": "dft", "energy_above_hull_meV_per_atom": 71, "magnetic_order": "none"}, "notes_on_the_results": {"notes": ["The free electrons' plasma energy is 3.90 eV (4.7 across c and 1.4 along c). The plasmon is given for light polarised across c, where the crystal conducts best. That polarisation's ε₁ first rises through zero at 1.22 eV, but with an ε₂ of 8.3 that is too damped to count as a plasmon. The lowest zero that is sharp, or has little loss, is the plasmon at 14.18 eV.", "Up to 8 eV, the mean ε₂ of the transitions between bands has local peaks of 18 at 1.1 eV, 15 at 2.8 eV and 15 at 4.5 eV. For light polarised across c, the ε₂ of the transitions between bands is already over 1 at 0.3 eV, the lowest energy that is looked at, so no onset is given. A clear window, in which it stays under 1 just above the plasmon, is looked for only where the plasmon lies under 5 eV.", "At 633 nm, depending on the polarisation, it reflects 37% across c and 41% along c, a contrast of 3 points by the unrounded values.", "Between 0.5 and 5 eV, a small sphere of it in water absorbs with its most prominent peak at 1.30 eV, where its cross-section for each volume is 12 μm² per μm³ and ε is −0.42 + 9.2i for the polarisation that absorbs most. By 5 eV that cross-section has risen further, to 47. The sphere's plasmon needs ε₁ near −3.5 and a small ε₂.", "From 0.31 eV to 0.91 eV the crystal is hyperbolic: ε₁ is negative for one polarisation and positive for another, and in both larger in size than ε₂. The loss matters least at 0.52 eV, where ε is −62 + 22i across c and 19 + 6.6i along c. Its lower end is set by the positive ε₁, and just beyond it ε is 8.4 + 9.7i along c. Its upper end is set by the negative ε₁, and just beyond it ε is −8.9 + 9.0i across c."]}, "run_times": {"this_property": ["r²SCAN single point with independent-particle optics (5 atoms, 700 k-points, 77 bands, k·p interpolation between the k-points): 58 s on 4 vCPUs (AMD EPYC)."]}}